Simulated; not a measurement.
{"formula": "NaSc4F12", "space_group": "I4/mmm", "property": "relaxed structure and formation energy", "method": {"name": "r²SCAN", "program": "dft", "known_error": "On oxides and halides in our tests, it missed measured formation enthalpies by 0.07 eV per atom and volumes by 1% on average. Its competing phases and elements may have used any of our builds. Put on one zero, their energies agreed within 0.13 meV per atom in nine of ten, but about one magnetic run in fifty ended in another state."}, "notes": ["A learned potential took the relaxation's first steps, and DFT finished it. No distortion of lower symmetry was looked for, except any that an order of spins or orbitals brings, so the crystal may be unstable against one.", "The hull is built from a list of measured and predicted phases of these elements, in the same method. Most of those were relaxed by a learned potential and then loosely by DFT, which in a few left the potential's cell as it was.", "In our tests the cohesive energies of 22 transition metals missed by 0.4 eV per atom on average, and a compound carries its elements' errors in proportion.", "The states at the Fermi level are averaged over about 0.1 eV.", "A label such as F1 counts that element's sites, in the structure's order.", "The formation energy is relative to bcc Na, hcp Sc (ferromagnetic in r²SCAN, unlike the real metal; the moments lower that metal by about 40 meV per Sc atom) and F₂ molecules.", "Our list of phases has no other structure of this formula, so none was compared.", "Without a U, r²SCAN can turn an insulating oxide or halide with moments into a metal.", "r²SCAN can give a metal moments that are too large, or that the real one lacks, and can choose the wrong order."], "caution": "Some of these results are doubtful; see the notes after them.", "structure": {"cell": {"a": 8.039, "c": 7.874}, "sites": [["Na", "2a", 0, 0, 0], ["Sc", "8f", 0.25, 0.25, 0.25], ["F", "8h", 0.2931, 0.2931, 0], ["F", "16n", 0, 0.2435, 0.1944]], "relaxed_in": "r²SCAN", "before_relaxation": {"source": "a calculated one from the Alexandria database", "space_group": "I4/mmm", "cell": {"a": 8.15, "c": 8.028}, "sites": [["Na", "2a", 0, 0, 0], ["Sc", "8f", 0.25, 0.25, 0.25], ["F", "8h", 0.2852, 0.2852, 0], ["F", "16n", 0, 0.2428, 0.202]]}}, "values": {"formation_energy_eV_per_atom": -3.995, "energy_above_hull_meV_per_atom": 39, "cohesive_energy_eV_per_atom": 5.63, "band_gap_eV": 0.0, "states_at_fermi_level_per_eV_per_atom": 0.28, "unenhanced_sommerfeld_coefficient_mJ_per_K2_per_mol_of_atoms": 0.66, "density_g_per_cm3": 2.81, "volume_Å3_per_atom": 14.97, "magnetic_order": "ferromagnetic", "kind_of_order_is_decided_in_this_method": false, "net_moment_μB_per_formula_unit": 1.0, "dimensions_of_bonding": 3, "is_polar": false, "nearest_neighbours_Å": {"Sc–F": 2.03, "Na–F": 2.48}, "neighbours": {"Na": "8 F at 2.48 Å [NaF₈ cube]", "Sc": "6 F (2 at 2.03 and 4 at 2.06 Å) [ScF₆ octahedron, angles 85 to 95°]", "F1": "2 Sc at 2.03 Å (152° apart)", "F2": "2 Sc at 2.06 Å (155° apart) and 1 Na at 2.48 Å"}, "shortest_distances_of_other_pairs_Å": {"Na–Sc": 3.46, "Sc–Sc": 3.94}, "lowest_mixture_of_other_formulas": [{"formula": "ScF3", "space_group": "Pm-3m", "share_of_atoms": 0.627, "formation_energy_eV_per_atom": -4.256, "structure_is_from": "the Materials Project"}, {"formula": "NaScF4", "space_group": "P3_1", "share_of_atoms": 0.353, "formation_energy_eV_per_atom": -3.865}, {"formula": "Sc", "share_of_atoms": 0.02}], "energy_above_that_mixture_meV_per_atom": 39}, "notes_on_the_results": {"notes": ["Another state ties with parallel spins, which are shown by convention.", "Through its 8 F, Na shares edges with 8 Sc. Through its 6 F, Sc shares edges with 2 Na, and corners with 6 Sc (Sc–F–Sc 152 to 155°).", "The magnetic order is undecided, since the lowest states are too close to rank with confidence.", "Its Fermi level lies about 0.4 eV above a gap of about 7.2 eV, with 1 electron between them for every 17 atoms."]}, "run_times": {"relaxation_and_ground_state": ["The learned potential PET-MAD, first guess at the structure, which DFT may not use (17 atoms): 20 s on 4 vCPUs (AMD EPYC).", "r²SCAN single point, 5 runs (17 atoms): from 7 s (72 k-points, light settings) to 27 s (72 k-points, spin-polarised, light settings) on 4 vCPUs (Intel Xeon), summing to 76 s.", "r²SCAN single point, 9 runs (spin-polarised): from 7 s (17 atoms, 72 k-points, light settings) to 30 s (34 atoms, 180 k-points) on 16 vCPUs (Intel Xeon), summing to 2.2 min.", "r²SCAN relaxation (17 atoms, 192 k-points, spin-polarised, 5 steps): 20 s on 16 vCPUs (Intel Xeon).", "r²SCAN single point with band energies, 2 runs (17 atoms, 360 k-points, spin-polarised): 12 s (bands at 24 k-points) and 31 s (bands at 84 k-points) on 16 vCPUs (Intel Xeon).", "Together these used 59 vCPU-minutes."]}}